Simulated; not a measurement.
{"formula": "La3Rh4Ga4", "space_group": "C2/m", "property": "orbital make-up of the electronic states", "method": {"name": "r²SCAN, with Löwdin's projections of the states", "program": "our DFT code", "known_error": "In our tests on 61 crystals, our DFT code and VASP agreed within 0.05 eV on a centre and 1 point on a share nine times in ten, but another choice of orbitals often changes a share by 10 to 60% of itself, and typically moves a centre by 0.1 eV, or by 0.3 for an early metal's d and 0.7 for a metal's p."}, "notes": ["Our DFT code projects the states on free atoms' orbitals, made orthogonal by Löwdin's method, and our own script averages over energy, so counts and shares are approximate.", "A shell's centre is the mean energy of the middle 80% of its filled states, over all its element's atoms, and its marks are the means around their 10% and 90% points. Its count includes its share of the bonds, so a formally empty shell has one too.", "Energies are from the Fermi level, and states are counted down to −12 eV, or −17 for La 5d, Ga 4s and Ga 4p. A shell may have gaps between its marks, so its centre is a mean and needn't be a level. Weight in a distant band can pull a mark far out, and the centre too.", "Densities of states are of both spins, and are converged to about 5%, except beside narrow peaks and in dips. Those at the Fermi level are averaged over about 0.1 eV, so beside a steep edge they take in its tail.", "The rest of the states lies in shells that aren't named, such as most elements' outer s, or in no orbital, as between the atoms. Most metals' empty p shells aren't projected on, so their neighbours' counts and shares take in part of that weight.", "The d shell of La is wide enough to take in part of the neighbours' states, so its weight in the filled states and at the Fermi level can be too high.", "The f shell of La is empty in the free atom, so its count is mixed in from other states, and its weight in the filled states and at the Fermi level depends much on the projection."], "structure": {"cell": {"a": 25.118, "b": 4.226, "c": 4.357, "beta": 95.04}, "sites": [["La", "2a", 0, 0, 0], ["La", "4i", 0.1452, 0, 0.6852], ["Rh", "4i", 0.3017, 0, 0.767], ["Rh", "4i", 0.4493, 0, 0.3675], ["Ga", "4i", 0.2505, 0, 0.2417], ["Ga", "4i", 0.401, 0, 0.8441]], "relaxed_in": "r²SCAN", "starting_structure": "a calculated one from the Alexandria database"}, "values": {"filled_shells": {"La 5d": {"electrons_per_atom": 2.0, "centre_eV": -2.42, "lower_mark_eV": -6.1, "upper_mark_eV": -0.3}, "La 4f": {"electrons_per_atom": 0.2, "centre_eV": -1.7, "lower_mark_eV": -3.9, "upper_mark_eV": -0.3}, "Rh 4d": {"electrons_per_atom": 8.4, "centre_eV": -2.39, "lower_mark_eV": -3.8, "upper_mark_eV": -1.2}, "Ga 4s": {"electrons_per_atom": 1.2, "centre_eV": -6.65, "lower_mark_eV": -8.2, "upper_mark_eV": -2.9}, "Ga 4p": {"electrons_per_atom": 1.9, "centre_eV": -2.67, "lower_mark_eV": -5.5, "upper_mark_eV": -0.4}}, "states_at_the_fermi_level_per_eV_per_atom": 0.69, "mean_states_per_eV_per_atom_in_ranges_from_the_fermi_level": {"−1.5 to 0 eV": 0.61, "−0.3 to 0 eV": 0.62, "0 to 0.3 eV": 0.72, "0 to 1.5 eV": 0.69}, "shares_at_the_fermi_level_percent": {"Ga 4p": 31, "La 5d": 28, "Rh 4d": 27, "La 4f": 4, "Ga 4s": 3, "the rest": 7}, "states_at_the_fermi_level_per_eV_per_atom_of_its_element": {"La 5d": 0.71, "La 4f": 0.09, "Rh 4d": 0.52, "Ga 4s": 0.058, "Ga 4p": 0.59}}, "ground_state": {"method": "r²SCAN", "program": "our DFT code", "energy_above_hull_meV_per_atom": 87, "magnetic_order": "none"}, "notes_on_the_results": {"notes": ["Within 1.5 eV of the Fermi level the density of states, per eV and atom and averaged over about 0.1 eV, is highest (1.24) at the lower end of that range. Within 1.5 eV of the Fermi level it is lowest (0.43) at −1.00 eV.", "The remaining notes are on the crystal's structure and ground state.", "The crystal's relaxation began in space group P-1 with 11 atoms in the primitive cell, and ended within 0.03 Å of the higher symmetry of space group C2/m."]}, "run_times": {"this_property": ["Our DFT code, r²SCAN single point with density of states (11 atoms, 216 k-points, 1,440-point k-mesh for the density of states): 49 s on 16 vCPUs (AMD EPYC)."]}}